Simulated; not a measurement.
{"material": "amorphous SiO₂/largely crystalline HfO₂ with an oxide layer of 50% Mg and 50% Tm, at 3.6×10¹⁴ cations/cm²", "family": "thinner and thicker dipole layers between amorphous silica and largely crystalline hafnia", "design": {"dopant": "Mg", "codopant": "Tm", "share": 50, "cations": 4}, "added_cations_1e14_per_cm2": {"Mg": 1.81, "Tm": 1.81}, "method": "Learned potentials made this structure. NEP89 quenched the two films, and PET-MAD relaxed them, and then, with every mass set to 25 u, melted the middle of the stack at 5000 K, held it at 3200 K for 4.5 ps, cooled it to 1400 K in 9 ps and then to 100 K, and relaxed it. r²SCAN in our DFT code at 500 eV (PAW, Γ point, dipole correction) then relaxed it for up to 12 steps, towards 0.12 eV/Å. Atoms tagged 0 stayed where the potentials put them, and those tagged 2 moved as one body. The undoped stacks' and crystalline oxides' values were calculated beforehand in our DFT code, with the same PAW files. A threshold shift is the vacuum step of a blank, which is the same stack with a layer of HfO₂, less this stack's. The learned potential is poor for open 4f shells, so it melted Lu in place of Tm, and only the DFT relaxation tells the two apart. There Tm is trivalent, with its 4f electrons held in the core, so their levels are left out of the gap. The blank's layer has as many cations as this one. What HSE06 adds to the blank is taken from a blank with eight. No cell was tested for whether bonds still join the silica to the hafnia.", "check_against_measurements": "At this dose the method failed its check. With La, Al and Y, mean shifts from the blank were 0.165 V off, where predicting no shift gives 0.166, though the three came out in the measured order. From the stack with no layer, which wasn't the check's zero, they were 0.05 V off. The measured values were interpolated or scaled from other doses, and the other elements and quantities are unchecked at this one. Measured with Mg alone, in other stacks: −0.2 V (Ritzenthaler et al., ICICDT 2015) and −0.5 V (Sato et al., VLSI Symposium 2008), both at unknown doses. No measured shift was compared for Tm.", "limits": "There is no silicon channel, gate metal or fixed charge, and the layer was put at the interface by hand. The potentials have no explicit long-range electrostatics. PET-MAD's energies favour large dipoles more than r²SCAN's do, so it probably exaggerates differences between layers. The slab's free faces can set its gap. The melt's height is fixed by an assumed volume for each oxide, which the added thickness mostly repeats.", "note": "This is one small glass. Its step scatters from glass to glass by 0.6 to 1.2 V, depending on the layer, so only the mean of many is a prediction. A state's shares are as our DFT code divides it among the atoms, and another division would give other shares.", "caution": "Some of these results are doubtful; see the notes after them.", "zero_of_the_shifts": "The blank only adds HfO₂ to HfO₂, which should shift nothing, yet its vacuum step lies 0.21 ± 0.05 V from that of the stack with no layer, for an unknown cause. So the zero of these shifts is unsure by about that much, and those from the blank were mostly more negative than the measured ones.", "threshold_shift_of_all_cells_V": {"mean": -0.26, "standard_error": 0.084, "cells": 127, "mean_from_the_stack_with_no_layer": -0.047}, "r2SCAN": {"vacuum_step_hafnia_less_silica_eV": -1.474, "slab_gap_eV": 4.206, "highest_filled_state_shares": {"O": 0.95, "Si": 0.0, "Hf": 0.05, "Tm": 0.0, "Mg": 0.0}, "lowest_empty_state_shares": {"O": 0.57, "Si": 0.32, "Hf": 0.06, "Tm": 0.04, "Mg": 0.01}, "threshold_shift_V": 0.811, "largest_force_left_eV_per_angstrom": 0.065, "dopants": {"Mg": {"effective_coordination_number": 4.53, "oxygen_bond_angstrom": 2.033, "share_of_its_oxygens_on_Si": 0.4, "share_of_its_oxygens_on_Hf": 0.8}, "Tm": {"effective_coordination_number": 4.89, "oxygen_bond_angstrom": 2.181, "share_of_its_oxygens_on_Si": 0.8, "share_of_its_oxygens_on_Hf": 0.4}}, "Si_O_Si_bridges": 37, "oxygens_on_one_Si": 21, "O_O_bonds": 0}, "structure_from_the_learned_potentials": {"cell_angstrom": [10.5, 10.5, 28.0], "elements": "O O O O O O O O O Si O O Si Si O Si Si Si O O O O O O O Si O O O O O Si O O O O O O O O O O Si Si Si O Si O O O Si O O O Si Si O O Si Si Si O Si O Si Si O O Si O Si Si O Hf O O Hf Hf Hf O O Hf Hf O O O O Hf O O O O Hf Hf Hf Hf Hf O O O O Hf Hf O O O Hf O Hf O O O Hf Hf O O Hf O O Hf O Hf O O O Hf Hf O O O O O O Hf O O O O O O O O O O O Tm Tm O O O O Mg Mg", "tags": "011011101101010001010010001001110010000111001101111111010001000001001111211122121221111211221111112221122222122211212222221212211111221222121111111111111", "positions_angstrom": [[2.528, 2.356, 8.021], [4.024, 7.058, 12.422], [1.19, 1.452, 12.867], [9.384, 2.866, 5.748], [9.69, 4.873, 16.632], [8.115, 5.228, 12.692], [1.524, 7.543, 13.633], [5.701, 1.542, 8.406], [3.145, 8.571, 10.621], [1.781, 7.764, 10.175], [9.777, 0.232, 6.018], [1.769, 6.353, 10.873], [1.121, 2.605, 8.795], [0.94, 2.637, 11.805], [4.651, 5.591, 5.478], [5.046, 5.304, 8.633], [5.757, 1.38, 6.794], [9.52, 9.284, 10.001], [10.267, 6.33, 7.834], [6.82, 10.355, 10.126], [6.161, 8.542, 8.136], [0.676, 4.146, 8.638], [5.794, 8.214, 10.834], [8.3, 8.687, 6.466], [2.06, 7.514, 8.619], [2.782, 2.344, 6.402], [1.162, 2.065, 10.302], [6.246, 7.569, 5.693], [6.214, 5.723, 7.601], [9.289, 0.168, 10.813], [0.403, 8.6, 10.505], [9.355, 4.85, 11.772], [2.756, 3.814, 5.715], [6.211, 10.37, 6.319], [4.778, 1.978, 10.991], [10.495, 1.789, 7.954], [9.468, 9.701, 8.472], [2.093, 6.323, 6.309], [4.251, 1.66, 6.18], [3.809, 7.902, 15.443], [2.286, 3.528, 12.104], [8.252, 8.237, 10.068], [6.706, 8.83, 6.639], [8.045, 3.649, 6.335], [4.462, 6.41, 15.19], [5.803, 6.635, 14.34], [3.29, 5.213, 6.297], [9.214, 7.526, 14.043], [7.342, 2.233, 10.479], [4.546, 6.317, 9.797], [4.374, 7.494, 10.904], [5.615, 3.985, 9.41], [7.317, 9.372, 15.106], [3.087, 10.46, 13.78], [1.117, 7.121, 7.348], [7.779, 0.777, 11.081], [1.428, 1.684, 5.754], [7.371, 4.934, 5.506], [9.78, 4.975, 8.6], [0.358, 3.747, 16.823], [6.162, 5.963, 5.996], [6.855, 2.518, 6.358], [9.676, 9.382, 6.902], [8.59, 4.231, 7.775], [10.389, 1.69, 6.322], [6.75, 8.808, 9.691], [3.717, 4.89, 7.827], [0.492, 8.458, 6.656], [7.072, 3.045, 16.206], [9.318, 5.218, 10.179], [5.805, 2.412, 9.817], [0.057, 7.077, 13.434], [3.578, 9.028, 22.522], [1.628, 0.995, 14.859], [3.407, 7.687, 18.407], [0.693, 2.678, 15.619], [1.829, 2.627, 22.091], [1.829, 7.876, 22.089], [7.635, 6.096, 14.562], [7.08, 6.587, 22.458], [3.652, 0.037, 18.837], [3.578, 5.212, 20.991], [5.329, 7.875, 22.09], [8.824, 0.173, 16.835], [7.839, 2.872, 17.632], [0.128, 2.689, 18.087], [7.068, 5.6, 18.794], [0.082, 10.462, 20.99], [3.3, 2.44, 14.757], [10.447, 10.272, 14.986], [0.076, 3.777, 22.515], [5.328, 9.342, 20.702], [3.764, 9.205, 17.174], [5.134, 1.345, 18.253], [5.2, 6.421, 18.439], [0.114, 9.456, 17.044], [8.428, 0.316, 14.519], [5.677, 8.21, 17.727], [0.08, 6.588, 22.458], [3.58, 1.337, 22.464], [1.829, 4.091, 20.699], [7.312, 9.125, 17.051], [3.615, 3.684, 16.271], [8.831, 9.346, 20.698], [1.831, 1.365, 20.509], [8.832, 6.617, 20.503], [8.829, 2.625, 22.084], [0.08, 9.029, 22.515], [8.934, 1.442, 18.414], [7.076, 3.776, 22.51], [5.326, 1.363, 20.503], [7.08, 1.336, 22.454], [8.834, 6.254, 18.012], [1.877, 6.297, 18.342], [5.329, 6.614, 20.506], [0.091, 5.678, 12.65], [5.327, 2.626, 22.085], [8.828, 4.094, 20.696], [8.834, 1.366, 20.502], [0.078, 5.211, 20.989], [1.831, 6.613, 20.506], [7.079, 10.46, 20.989], [0.15, 0.111, 18.749], [3.579, 3.778, 22.517], [7.754, 6.979, 16.399], [7.078, 5.211, 20.989], [3.579, 10.46, 20.995], [1.062, 7.726, 17.161], [7.192, 4.424, 15.429], [3.45, 5.278, 14.59], [3.6, 5.233, 18.916], [3.364, 2.402, 17.804], [1.832, 9.34, 20.697], [8.83, 7.878, 22.086], [9.996, 3.355, 11.924], [3.579, 6.586, 22.461], [0.079, 1.336, 22.461], [5.326, 4.092, 20.695], [4.736, 5.592, 16.601], [7.079, 9.027, 22.514], [7.081, 0.301, 18.787], [5.29, 0.006, 16.814], [5.515, 2.862, 16.72], [0.076, 5.622, 18.923], [2.027, 10.397, 16.652], [3.582, 1.753, 12.659], [2.477, 5.562, 12.629], [7.551, 1.899, 15.194], [9.045, 8.332, 17.947], [7.694, 0.623, 12.684], [1.805, 4.611, 16.988], [3.235, 8.56, 13.611], [1.813, 1.392, 18.504]]}, "structure_after_r2SCAN": {"cell_angstrom": [10.5, 10.5, 28.0], "elements": "O O O O O O O O O Si O O Si Si O Si Si Si O O O O O O O Si O O O O O Si O O O O O O O O O O Si Si Si O Si O O O Si O O O Si Si O O Si Si Si O Si O Si Si O O Si O Si Si O Hf O O Hf Hf Hf O O Hf Hf O O O O Hf O O O O Hf Hf Hf Hf Hf O O O O Hf Hf O O O Hf O Hf O O O Hf Hf O O Hf O O Hf O Hf O O O Hf Hf O O O O O O Hf O O O O O O O O O O O Tm Tm O O O O Mg Mg", "tags": "011011101101010001010010001001110010000111001101111111010001000001001111211122121221111211221111112221122222122211212222221212211111221222121111111111111", "positions_angstrom": [[2.528, 2.356, 8.021], [3.976, 6.932, 12.34], [1.063, 1.237, 12.748], [9.384, 2.866, 5.748], [9.526, 4.615, 16.401], [8.047, 5.068, 12.604], [1.468, 7.361, 13.566], [5.701, 1.542, 8.406], [3.102, 8.546, 10.651], [1.731, 7.77, 10.164], [9.777, 0.232, 6.018], [1.63, 6.342, 10.813], [1.121, 2.605, 8.795], [0.84, 2.465, 11.748], [4.651, 5.591, 5.478], [5.046, 5.304, 8.633], [5.757, 1.38, 6.794], [9.503, 9.305, 10.002], [10.267, 6.33, 7.834], [6.817, 10.365, 10.029], [6.161, 8.542, 8.136], [0.676, 4.146, 8.638], [5.75, 8.257, 10.834], [8.3, 8.687, 6.466], [2.06, 7.514, 8.619], [2.782, 2.344, 6.402], [1.151, 1.956, 10.248], [6.246, 7.569, 5.693], [6.214, 5.723, 7.601], [9.268, 0.203, 10.789], [0.394, 8.648, 10.491], [9.305, 4.704, 11.717], [2.756, 3.814, 5.715], [6.211, 10.37, 6.319], [4.752, 1.947, 10.947], [10.495, 1.789, 7.954], [9.468, 9.701, 8.472], [2.093, 6.323, 6.309], [4.251, 1.66, 6.18], [3.756, 7.65, 15.26], [2.17, 3.357, 12.077], [8.237, 8.251, 10.091], [6.706, 8.83, 6.639], [8.045, 3.649, 6.335], [4.39, 6.159, 14.97], [5.743, 6.366, 14.136], [3.29, 5.213, 6.297], [9.198, 7.229, 14.185], [7.316, 2.242, 10.476], [4.541, 6.347, 9.751], [4.357, 7.484, 10.877], [5.597, 3.994, 9.43], [7.206, 9.093, 14.928], [2.988, 10.281, 13.644], [1.117, 7.121, 7.348], [7.738, 0.765, 11.028], [1.428, 1.684, 5.754], [7.371, 4.934, 5.506], [9.78, 4.975, 8.6], [0.179, 3.463, 16.58], [6.162, 5.963, 5.996], [6.855, 2.518, 6.358], [9.676, 9.382, 6.902], [8.59, 4.231, 7.775], [10.389, 1.69, 6.322], [6.735, 8.805, 9.684], [3.717, 4.89, 7.827], [0.492, 8.458, 6.656], [6.941, 2.775, 16.065], [9.296, 5.18, 10.162], [5.79, 2.416, 9.803], [0.013, 6.84, 13.482], [3.466, 8.67, 22.276], [1.495, 0.748, 14.704], [3.298, 7.359, 18.2], [0.427, 2.396, 15.366], [1.717, 2.27, 21.845], [1.717, 7.519, 21.843], [7.546, 5.827, 14.482], [6.969, 6.229, 22.212], [3.53, -0.279, 18.622], [3.466, 4.855, 20.745], [5.217, 7.518, 21.844], [8.719, -0.12, 16.62], [7.712, 2.585, 17.487], [-0.013, 2.399, 17.85], [6.948, 5.259, 18.593], [-0.03, 10.105, 20.744], [3.122, 2.231, 14.667], [10.346, 9.976, 14.788], [-0.035, 3.42, 22.269], [5.216, 8.985, 20.456], [3.638, 8.908, 16.987], [5.006, 1.038, 18.028], [5.108, 6.143, 18.2], [0.004, 9.139, 16.806], [8.319, 0.057, 14.398], [5.54, 7.983, 17.604], [-0.032, 6.231, 22.212], [3.468, 0.98, 22.218], [1.718, 3.734, 20.454], [7.192, 8.829, 16.874], [3.507, 3.457, 16.162], [8.719, 8.989, 20.452], [1.719, 1.007, 20.264], [8.72, 6.26, 20.257], [8.717, 2.268, 21.838], [-0.032, 8.672, 22.269], [8.827, 1.136, 18.192], [6.964, 3.418, 22.265], [5.214, 1.006, 20.258], [6.968, 0.979, 22.208], [8.708, 5.958, 17.852], [1.766, 5.981, 18.105], [5.217, 6.257, 20.26], [0.043, 5.474, 12.639], [5.215, 2.268, 21.839], [8.716, 3.737, 20.45], [8.722, 1.009, 20.256], [-0.034, 4.854, 20.743], [1.72, 6.256, 20.26], [6.967, 10.102, 20.743], [0.032, -0.211, 18.521], [3.467, 3.421, 22.271], [7.502, 6.696, 16.327], [6.966, 4.854, 20.743], [3.467, 10.103, 20.749], [0.979, 7.422, 16.927], [7.047, 4.14, 15.271], [3.356, 5.047, 14.392], [3.5, 4.898, 18.637], [3.233, 2.101, 17.624], [1.72, 8.983, 20.452], [8.718, 7.521, 21.84], [9.899, 3.19, 11.82], [3.467, 6.229, 22.215], [-0.033, 0.979, 22.215], [5.214, 3.735, 20.449], [4.664, 5.336, 16.375], [6.968, 8.67, 22.268], [6.97, -0.05, 18.547], [5.127, -0.266, 16.575], [5.389, 2.597, 16.577], [-0.031, 5.286, 18.689], [1.897, 10.126, 16.473], [3.496, 1.591, 12.568], [2.412, 5.412, 12.468], [7.391, 1.611, 15.073], [8.957, 8.027, 17.722], [7.57, 0.48, 12.6], [1.64, 4.303, 16.74], [3.16, 8.4, 13.481], [1.689, 1.066, 18.267]]}, "notes_on_the_results": {"known_limit": "Where our DFT code holds a lanthanide's 4f shell in the core, it uses pslibrary's PAW files with an added f projector. That projector was set by agreement with VASP, so a repeat in VASP isn't wholly independent. "}, "run_times": ["melt and quench of 2 cells with the learned potential PET-MAD, 64 runs (153 atoms): 1,889 to 3,567 s each on 4 vCPUs (AMD EPYC, Intel Xeon).", "r²SCAN relaxation in our DFT code, 128 runs (153 atoms): 100 to 646 s each on 16 vCPUs (AMD EPYC, Intel Xeon).", "HSE06 single point in our DFT code, 4 runs (153 atoms): 414 to 759 s each on 16 vCPUs (AMD EPYC)."]}